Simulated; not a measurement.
{"formula": "Li2AuNpO6", "space_group": "C2/m", "property": "Mössbauer parameters", "of": {"nucleus": "237Np"}, "method": {"name": "r²SCAN", "program": "dft", "known_error": "In our tests its isomer shifts missed 6 measured ones by 6 mm/s on average, of a range of 92."}, "notes": ["The parameters are for atoms at rest. They are calculated with harder PAW data than usual. Velocities are for the γ ray of 59.54 keV. The coupling is eQVzz, for the ground level's tabulated quadrupole moment Q of +3886 mb (Stone, IAEA, INDC(NDS)-0833, 2021).", "The isomer shift is against NpAl₂, from the density at the nucleus by a straight line that is fitted to the measured shifts of 6 sites. So few sites, of which only one is in a metal, make the known error itself unsure. The one of Np(VI) was missed by 16 mm/s when it was left out of the fit. We haven't compared this nucleus's calculated couplings with measured ones.", "Spin–orbit coupling is left out, which can move the gradients at and beside Au and Np. In our tests it moved some heavy elements' by next to nothing, and Bi's in Bi₂Se₃ by over half.", "The remaining notes are on the crystal's structure and ground state.", "Where empty 5f levels set the gap, that in r²SCAN can be far narrower than a hybrid functional's, and we haven't tested it against measurement.", "With spin–orbit coupling a gap in r²SCAN is usually too narrow, so it needn't be nearer the real one than the gap without."], "structure": {"cell": {"a": 10.044, "b": 5.486, "c": 4.953, "beta": 112.61}, "sites": [["Li", "4i", 0.2593, 0, 0.8696], ["Au", "2a", 0, 0, 0], ["Np", "2d", 0, 0.5, 0.5], ["O", "4i", 0.332, 0, 0.5552], ["O", "8j", 0.0979, 0.2411, 0.8418]], "relaxed_in": "r²SCAN", "starting_structure": "a calculated one from the Alexandria database"}, "values": {"sites": {"Np": {"isomer_shift_mm_per_s": -79, "quadrupole_coupling_mm_per_s": null}}}, "ground_state": {"method": "r²SCAN", "program": "dft", "energy_above_hull_meV_per_atom": 28, "magnetic_order": "none"}, "notes_on_the_results": {"notes": ["At Np the calculation gives a quadrupole coupling eQVzz of +256.96 mm/s, from Vzz = +131 towards a neighbouring O and η = 0.34, with Vzz in 10²¹ V/m².", "No quadrupole coupling is given as a value, since the f shell may be partly filled, and this calculation can't be relied on for which of its orbitals are filled."]}, "run_times": {"this_property": ["r²SCAN single point with electric field gradients (10 atoms, 336 k-points, 800 eV cutoff): 83 s on 4 vCPUs (Intel Xeon)."]}}